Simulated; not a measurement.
{"formula": "La3YSb2", "space_group": "Immm", "property": "a calculation that gave no result", "of": {"calculation": "magnetocrystalline anisotropy", "settings": {"functional": "r2SCAN", "self-consistent": false}}, "method": {"name": "magnetocrystalline anisotropy, for the crystal as relaxed in r²SCAN+rVV10", "program": "dft"}, "caution": "The crystal's structure or ground state is in some doubt; see the notes after the results.", "structure": {"cell": {"a": 4.528, "b": 4.723, "c": 17.898}, "sites": [["La", "2a", 0, 0, 0], ["La", "4j", 0.5, 0, 0.1797], ["Y", "2c", 0.5, 0.5, 0], ["Sb", "4j", 0.5, 0, 0.367]], "relaxed_in": "r²SCAN+rVV10", "starting_structure": "a calculated one from the Alexandria database"}, "ground_state": {"method": "r²SCAN+rVV10", "program": "dft", "energy_above_hull_meV_per_atom": 29, "magnetic_order": "ferromagnetic"}, "notes_on_the_results": {"notes": ["The anisotropy is not settled, since the spins' response to spin–orbit coupling could not be solved.", "The remaining notes are on the crystal's structure and ground state.", "DFT often gives a metal weak moments that the real one lacks, so this one's may not be real."]}, "run_times": {"this_calculation": ["r²SCAN single point with force-theorem magnetic anisotropy, stopped by an error (6 atoms, 243 k-points, spin-polarised): 18 s on 16 vCPUs (AMD EPYC)."]}}